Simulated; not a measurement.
{"formula": "In4AsP3", "space_group": "Amm2", "property": "point defect", "of": {"defect": "In vacancy", "site": ["In", "2a", 0, 0, 0]}, "method": {"name": "r²SCAN+rVV10 supercell at one k-point, searched from several starting structures in PBEsol, corrected for its size, and set against HSE06's band edges", "program": "VASP 6.6.1, with our DFT code for the band edges and the permittivity, and pydefect 0.10.1 for the correction", "known_error": "This sort of defect wasn't checked systematically, but donors' levels deeper than 0.1 eV were 0.4 eV from measured ones on average, and anion vacancies' 0.6 eV; formation energies were 0.5 eV off for Schottky and Frenkel pairs, nearly all in halides, and a like calculation of neutral oxygen vacancies was 0.8 eV off."}, "notes": ["Charges from +1 to −3 were calculated, in a supercell of 48 atoms whose images lie 11.1 Å apart. There, at one mean-value k-point, away from Γ, VASP relaxed 20 defect structures with PBEsol, and then, with r²SCAN+rVV10, the best at each charge that the defect held. A relaxation stops, often at its first step in the second functional, once it is predicted to gain under 4 meV more in the first or 8 meV in the second, and that gain is counted. One that runs out of steps may have up to 50 meV left. The size correction (after Kumagai and Oba) uses a static permittivity of 13.1 to 13.2 by axis. Of three sites it is on the one that is lowest at a charge of −1, by 0.31 and 0.61 eV in PBEsol. Its other charges were started only there, and on another site its levels may differ."], "caution": "Some of these results are doubtful; see the notes after them.", "structure": {"cell": {"a": 4.195, "b": 8.392, "c": 11.87}, "sites": [["In", "2a", 0, 0, 0], ["In", "2a", 0, 0, 0.4955], ["In", "4e", 0.5, 0.2456, 0.2438], ["As", "2b", 0.5, 0, 0.8704], ["P", "2b", 0.5, 0, 0.371], ["P", "4d", 0, 0.2493, 0.6208]], "relaxed_in": "r²SCAN+rVV10", "starting_structure": "a calculated one from the Materials Project"}, "values": {"host_band_gap_eV": 1.1, "stable_charges": [1, -3], "further_charges_may_be_stable": true, "transition_levels": [{"charges": "+1/-3", "above_valence_band_eV": 0.87, "below_conduction_band_eV": 0.23}], "formation_energy_with_fermi_level_at_valence_band_top_eV": {"+1": 1.79, "0": 2.76, "-1": 3.76, "-2": 4.52, "-3": 5.27}, "formation_energy_with_fermi_level_in_mid_gap_eV": 2.34, "growth_for_these_energies": {"favours_the_defect": "most", "chemical_potentials_from_elements_at_0_K_eV": {"In": -0.7}, "in_equilibrium_with": ["elemental P", "solid InAs from the Materials Project"]}, "opposite_growth": {"chemical_potentials_from_elements_at_0_K_eV": {"In": 0.0}, "in_equilibrium_with": ["elemental In"], "adds_to_formation_energy_eV": 0.71}, "capture_of_a_carrier": {"charge_before": -3, "captures": "hole", "zero_phonon_line_eV": 0.75, "relaxation_energy_eV": 0.1, "mean_phonon_energy_meV": null, "huang_rhys_factor": null, "classical_barrier_to_nonradiative_capture_eV": null, "emission_peak_if_radiative_eV": 0.64, "emission_width_at_300_K_eV": 0.17}}, "ground_state": {"method": "r²SCAN+rVV10", "program": "our DFT code", "energy_above_hull_meV_per_atom": 4, "magnetic_order": "none"}, "notes_on_the_results": {"notes": ["Aligned by the mean electrostatic potential, HSE06's valence-band top lies 0.20 eV below r²SCAN+rVV10's, and its conduction-band bottom 0.13 eV above r²SCAN+rVV10's, whose gap is 0.77 eV with the supercell's settings. Unless it is said below, a deep level stays put while those edges move, so its depth changes by that edge's shift.", "The level (+1/−3) takes more than one electron at once (negative U), and there the charge 0 lies 0.10 eV higher, −1 lies 0.23 eV higher and −2 lies 0.12 eV higher.", "At a charge of +1, one As atom nearby moves 2.5 Å, into the empty site, and then has 2 P at 2.40 Å and 1 As at 2.51 Å. At a charge of −3, its 2 nearest P (at first 2.55 Å away) move about 0.3 Å inwards, and its 2 nearest As (at first 2.60 Å away) move about 0.45 Å inwards.", "At a charge of −1 it or the atoms near it can rearrange, but the best such structure that was found misses being stable by 0.23 eV where it comes nearest: one As atom nearby moves 2.1 Å, into the empty site, and then has 2 P at 2.41 to 2.85 Å and 1 As at 2.53 Å.", "These energies put the crystal 4 meV per atom above its competing phases of other formulas, which is within the functional's error, so it is taken as level with them, which narrows the chemical potentials' range or fixes them.", "At a charge of −3 the defect can capture a hole from the valence-band top, which frees 0.75 eV. The atoms then move, by 2.1 amu^½ Å in mass-weighted distance, and give 0.10 eV to phonons, so the emission peaks at 0.64 eV. Of that relaxation, 0.04 eV is the correction for the cell's size, mostly for the ions' polarisation beyond it. The motion and its forces are only those within the cell. They relax too little within the cell for the phonons' energy to be told from noise, but by a classical estimate the band is 0.17 eV wide at half its height at 300 K. As it came, that energy is 18 meV, for a Huang–Rhys factor of 5.6, which is only for information. The two states' parabolas cross 1.0 eV up, which is the classical barrier to capture without light. Any error in HSE06's gap passes into these energies. This capture is at the level (−2/−3), 0.75 eV above the valence-band top and 0.35 eV below the conduction-band bottom. That isn't among the levels above, since the state at a charge of −2 misses being stable by 0.12 eV where it comes nearest. In that state, with one unpaired electron and 44% of the atoms' spin on one As and one P, its 2 nearest P (at first 2.55 Å away) move about 0.3 Å inwards, and its 2 nearest As (at first 2.60 Å away) move about 0.45 Å inwards. With so little relaxation the barrier can't be told from noise either. In our tests in GaN, this method's emission peaks were 0.15 to 0.9 eV too low.", "That near the conduction-band bottom, and at so high a charge, (+1/−3) may not lie in the gap at all, given the error of the correction for the cell's size.", "A separate search, for the crystal's doping limits, found this defect lower, with a formation energy at the valence-band top of 1.59 eV at a charge of +3, though perhaps on another site. So a stable charge or a level may be missing or wrong here.", "The size correction reaches 1.8 eV, so the energy at a charge of −3 is less sure. At a charge of +1 it has in effect become As on In's site beside a vacancy of As. No barrier to that change was calculated, so a plain vacancy may persist, with other levels. Only the nearest neighbours are listed, so longer bonds may be left out.", "The remaining notes are on the crystal's structure and ground state.", "At its size, the gap in r²SCAN+rVV10 is typically 20 to 40% too narrow, by our tests, and can be under half the real one."]}, "run_times": {"this_property": ["Our DFT code, r²SCAN single point, 2 runs (8 atoms): 9 s (54 k-points) and 14 s (225 k-points) on 4 vCPUs (AMD EPYC).", "Our DFT code, r²SCAN single point with band energies (8 atoms, 120 k-points, bands at 124 k-points): 11 s on 16 vCPUs (AMD EPYC).", "Our DFT code, r²SCAN single point with band energies, 2 runs (8 atoms, bands at 4 k-points): 7 s (96 k-points) and 10 s (120 k-points) on 4 vCPUs (AMD EPYC).", "Our DFT code, HSE06 single point with band energies (8 atoms, 105 k-points, bands at 1 k-point): 61 s on 16 vCPUs (AMD EPYC).", "Our DFT code, r²SCAN DFPT Γ-point phonons, permittivity and Born charges with their ground state (8 atoms, 225 k-points, further k-points of its own for the field's response): 78 s on 16 vCPUs (AMD EPYC).", "pydefect, finite-size charge corrections, 23 runs: 2 to 3 s each on 4 vCPUs, summing to 50 s.", "Its runs, timed or not, include those on the perfect crystal, and any on an element, but not those behind its hull of competing phases."]}}